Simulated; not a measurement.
{"formula": "La3Co4Ga2", "space_group": "C2/m", "property": "magnetic moments under pressure", "method": {"name": "r²SCAN, from cells of slightly less and more volume with the shape and atoms relaxed, at 0 K", "program": "dft", "known_error": "In our tests of r²SCAN on three strongly magnetic metals, the net moment's fall with pressure was within 12% of the measured one in two of them, but three times too small in YFe₂, and in 29 crystals whose d ln m/d ln V was 1 or more, another meta-GGA found no magnetic order in half, and typically differed by a factor of two in the rest."}, "notes": ["The remaining notes are on the crystal's structure and ground state.", "r²SCAN puts the magnetic metals Cr, Fe and Co too low in energy beside many of their compounds, so one that has been made can seem unstable, most of all where that element is among its competing phases.", "r²SCAN can give a metal moments that are too large, or that the real one lacks, and can choose the wrong order."], "caution": "The crystal's structure or ground state is in some doubt; see the notes after the results.", "structure": {"cell": {"a": 10.836, "b": 4.254, "c": 7.994, "beta": 100.94}, "sites": [["La", "2a", 0, 0, 0], ["La", "4i", 0.3706, 0, 0.6201], ["Co", "4i", 0.0738, 0, 0.6303], ["Co", "4i", 0.2334, 0, 0.9207], ["Ga", "4i", 0.3375, 0, 0.217]], "relaxed_in": "r²SCAN", "starting_structure": "a calculated one from the Alexandria database"}, "values": {"log_moment_slope_with_log_volume": 1.57, "hydrostatic_bulk_modulus_GPa": 72.1}, "ground_state": {"method": "r²SCAN", "program": "dft", "energy_above_hull_meV_per_atom": 99, "magnetic_order": "antiferromagnetic", "kind_of_order_is_decided_in_this_method": false}, "notes_on_the_results": {"notes": ["With 2% less and more volume (steps of 0.02 in ln V), and the shape and atoms relaxed, in the same magnetic order, the pressure changes by +1.53 and −1.36 GPa, which is a bulk modulus of 72.1 GPa. Each 1% of volume changes a by 0.48%, b by 0.36% and c by 0.21%, and the angles too.", "The integral of the spin density's size, which is 0.87 μB per atom, changes by −3.10% when squeezed and by +3.17% when stretched, so d ln m/d ln V is 1.57.", "The remaining notes are on the crystal's structure and ground state.", "The magnetic order is undecided, since the lowest states are too close to rank with confidence."]}, "run_times": {"this_property": ["r²SCAN relaxation in a fixed cell, 7 runs (18 atoms, 240 k-points, spin-polarised): from 57 s to 3.0 min (both of those: 4 steps) on 16 vCPUs, summing to 13 min."]}}